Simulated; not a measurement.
{"formula": "CaNi4B", "space_group": "P6/mmm", "property": "surface energy and work function", "of": {"face": "(1 0 -1 1)", "terminations": ["Ca, with Ni at 0.61 Å beneath it as cut", "Ni, with Ni at 0.14 Å and 2 Ni at 0.47 Å beneath it as cut"]}, "method": {"name": "r²SCAN on a slab", "program": "dft", "known_error": "In our r²SCAN tests, work functions were 0.2 eV too low on average and up to 0.7 (37 faces of 16 crystals), and five elements' mean surface energies within 21% of measurement; compounds' are untested."}, "notes": ["The slab has no spin, so any moment that Ni would take up at the face is left out.", "The surface stress is rough: in our test on one face of a metal, it went from 0.8 to 1.9 N/m with the mesh and the thickness.", "The cut breaks 29.9 Ca–Ni (2.86 to 3.20 Å), 24.9 Ni–Ni (2.46 to 2.88 Å), 7.5 Ca–B (2.88 Å), 5.0 Ni–B (2.00 Å) and 2.5 Ca–Ca (3.39 Å) bonds per nm², for the two new faces together.", "The slab's two sides differ, so its energy and stress are their means, and any pair of numbers is in the order of the terminations.", "The slab is bare and stoichiometric. A learned potential (PET-OMat) chose its cut and starting positions, from which r²SCAN relaxed it, with its middle held. A reconstruction may have been missed, and no other thickness was tried."], "structure": {"cell": {"a": 4.995, "c": 6.776}, "sites": [["Ca", "1a", 0, 0, 0], ["Ca", "1b", 0, 0, 0.5], ["Ni", "2c", "1/3", "2/3", 0], ["Ni", "6i", 0.5, 0, 0.2946], ["B", "2d", "1/3", "2/3", 0.5]], "relaxed_in": "r²SCAN", "starting_structure": "a measured one from the Crystallography Open Database", "slab": {"atoms": 36, "thickness_A": 10.9, "surface_cell": {"a": 4.99, "b": 8.42, "gamma": 72.7}}}, "values": {"mean_surface_energy_J_per_m2": 1.91, "work_function_eV": [3.01, 4.54], "mean_tensile_surface_stress_averaged_over_directions_N_per_m": 1.3, "outer_atoms_move_out_from_slab_middle_A": [{"Ca": 0.14}, {"Ni": -0.28}]}, "ground_state": {"method": "r²SCAN", "program": "dft", "energy_above_hull_meV_per_atom": 0, "magnetic_order": "none"}, "notes_on_the_results": {"notes": ["Another cut of this face gives 1.89 J/m²."]}, "run_times": {"this_property": ["The learned potential PET-OMat, first guess at the structure, which DFT may not use (12 atoms): 9 s on 4 vCPUs (AMD EPYC).", "The learned potential PET-OMat, screening and relaxations of candidate slabs, 3 runs (at most 112 atoms): from 86 s (1 face) to 4.1 min (12 faces) on 16 vCPUs (AMD EPYC), summing to 7.7 min.", "r²SCAN relaxation in a fixed cell, 4 runs (cell with vacuum): from 29 s (24 atoms, 64 k-points, 5 steps) to 2.0 min (72 atoms, 20 k-points, 4 steps) on 16 vCPUs (AMD EPYC), summing to 5.3 min.", "r²SCAN single point, 5 runs: from 62 s (12 atoms, 2,178 k-points) to 2.6 min (72 atoms, 42 k-points, cell with vacuum) on 16 vCPUs, summing to 7.9 min.", "r²SCAN single point, 3 runs: from 24 s (12 atoms, 1,210 k-points) to 96 s (12 atoms, 1,320 k-points) on 4 vCPUs (AMD EPYC), summing to 2.9 min.", "Together these used 5.8 vCPU-hours.", "These runs were for 4 cuts of its faces together."]}}